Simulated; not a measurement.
{"formula": "LaAu3Ga7", "space_group": "R-3c", "property": "relaxed structure and formation energy", "method": {"name": "r²SCAN", "program": "our DFT code", "known_error": "On alloys and other crystals with few anions or none in our tests, it missed measured formation enthalpies by 0.05 eV per atom and volumes by 1.5% on average. Its competing phases and elements may have used any of our builds. Put on one zero, their energies agreed within 0.13 meV per atom in nine of ten, but about one magnetic run in fifty ended in another state."}, "notes": ["A learned potential took the relaxation's first steps, and DFT finished it. No distortion of lower symmetry was looked for, except any that an order of spins or orbitals brings, so the crystal may be unstable against one.", "The values with spin–orbit coupling rest on a further run, with no atom moved. All the others leave it out. In our tests on six compounds, our DFT code and VASP differed by 0.01 eV per atom on average in the coupling's effect on the formation energy.", "The hull is built from a list of measured and predicted phases of these elements, in the same method. Most of those were relaxed by a learned potential and then loosely by DFT, which in a few left the potential's cell as it was.", "In our tests the cohesive energies of 22 transition metals missed by 0.4 eV per atom on average, and a compound carries its elements' errors in proportion.", "The states at the Fermi level are averaged over about 0.1 eV.", "A label such as Ga1 counts that element's sites, in the structure's order.", "The formation energy is relative to double hcp La, fcc Au and α-Ga.", "Our list of phases has no other structure of this formula, so none was compared."], "values": {"formation_energy_eV_per_atom": -0.443, "energy_above_hull_meV_per_atom": 11, "cohesive_energy_eV_per_atom": 3.54, "band_gap_eV": 0.0, "states_at_fermi_level_per_eV_per_atom": 0.2, "unenhanced_sommerfeld_coefficient_mJ_per_K2_per_mol_of_atoms": 0.47, "density_g_per_cm3": 9.8, "volume_Å3_per_atom": 18.77, "magnetic_order": "none", "formation_energy_with_spin_orbit_eV_per_atom": -0.465, "band_gap_with_spin_orbit_eV": 0.0, "states_at_fermi_level_with_spin_orbit_per_eV_per_atom": 0.2, "dimensions_of_bonding": 3, "is_polar": false, "nearest_neighbours_Å": {"Au–Ga": 2.58, "La–Ga": 3.28}, "neighbours": {"La": "12 Ga (6 at 3.28 and 6 at 3.45 Å) and 6 Au at 3.33 Å", "Au": "7 Ga at 2.58 to 2.70 Å and 2 La at 3.33 Å", "Ga1": "3 Au at 2.58 Å and 6 Ga at 2.92 Å", "Ga2": "3 Au (1 at 2.60, 1 at 2.69 and 1 at 2.70 Å), 5 Ga at 2.83 to 3.01 Å and 2 La at 3.28 and 3.45 Å"}, "lowest_mixture_of_other_formulas": [{"formula": "AuGa2", "space_group": "Fm-3m", "share_of_atoms": 0.545, "formation_energy_eV_per_atom": -0.225, "structure_is_from": "the Materials Project"}, {"formula": "LaAuGa3", "space_group": "I4mm", "share_of_atoms": 0.455, "formation_energy_eV_per_atom": -0.729, "structure_is_by_analogy": true}], "energy_above_that_mixture_meV_per_atom": 11}, "structure": {"cell": {"a": 8.241, "c": 21.061}, "sites": [["La", "6b", 0, 0, 0], ["Au", "18e", 0.3135, 0, 0.25], ["Ga", "6a", 0, 0, 0.25], ["Ga", "36f", 0.0126, 0.2041, 0.1351]], "relaxed_in": "r²SCAN", "before_relaxation": {"source": "a calculated one from the Alexandria database", "space_group": "R-3c", "cell": {"a": 8.323, "c": 21.325}, "sites": [["La", "6b", 0, 0, 0], ["Au", "18e", 0.313, 0, 0.25], ["Ga", "6a", 0, 0, 0.25], ["Ga", "36f", 0.0129, 0.2071, 0.1346]]}}, "notes_on_the_results": {"notes": ["The relaxed crystal is itself among the listed phases, one from Alexandria.", "No lower state came from starting with parallel spins."]}, "run_times": {"relaxation_and_ground_state": ["The learned potential PET-MAD, first guess at the structure, which DFT may not use (22 atoms): 14 s on 4 vCPUs (AMD EPYC).", "Our DFT code, r²SCAN single point, 2 runs (22 atoms): 17 s (108 k-points, light settings) and 30 s (3×3×3 k-mesh, spin-polarised) on 4 vCPUs (Intel Xeon).", "Our DFT code, r²SCAN single point, 3 runs (22 atoms): from 15 s to 23 s (both of those: 108 k-points, spin-polarised, light settings) on 16 vCPUs (Intel Xeon), summing to 55 s.", "Our DFT code, r²SCAN relaxation (22 atoms, 98 k-points, 5 steps): 22 s on 16 vCPUs (Intel Xeon).", "Our DFT code, r²SCAN single point with band energies (22 atoms, 5×5×5 k-mesh, bands at 65 k-points): 26 s on 16 vCPUs (Intel Xeon).", "Our DFT code, r²SCAN single point with density of states (22 atoms, 4×4×4 k-mesh, 8×8×8 k-mesh for the density of states): 22 s on 16 vCPUs (Intel Xeon).", "Our DFT code, r²SCAN+SOC single point with density of states (22 atoms, 4×4×4 k-mesh, 8×8×8 k-mesh for the density of states): 82 s on 16 vCPUs (Intel Xeon).", "Together these used 59 vCPU-minutes."]}}